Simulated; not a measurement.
{"formula": "CdZn2S3", "space_group": "Cc", "property": "point defect", "of": {"defect": "F on S's site", "site": ["S", "4a", 0.1386, 0.0947, 0.3946]}, "method": {"name": "r²SCAN supercell at one k-point, searched from several starting structures in PBEsol, corrected for its size, and set against HSE06's band edges", "program": "VASP 6.6.1, with our DFT code for the band edges and the permittivity, and pydefect 0.10.1 for the correction", "known_error": "Twenty donors' levels were 0.15 eV from measured ones on average, but the seven deeper than 0.1 eV were 0.4 off and the worst 1.4; formation energies were 0.5 eV off for Schottky and Frenkel pairs, nearly all in halides, and a like calculation of neutral oxygen vacancies was 0.8 eV off."}, "notes": ["The remaining notes are on the crystal's structure and ground state.", "The gap in r²SCAN is typically 20 to 30% too narrow, by our tests."], "caution": "Some of these results are doubtful; see the notes after them.", "structure": {"cell": {"a": 6.787, "b": 11.804, "c": 6.76, "beta": 109.08}, "sites": [["Cd", "4a", 0, 0.0869, 0], ["Zn", "4a", 0.0004, 0.417, 0.0028], ["Zn", "4a", 0.0017, 0.2547, 0.5038], ["S", "4a", 0.1053, 0.4185, 0.3696], ["S", "4a", 0.1357, 0.2625, 0.8717], ["S", "4a", 0.1386, 0.0947, 0.3946]], "relaxed_in": "r²SCAN", "starting_structure": "a calculated one from the Alexandria database"}, "values": {"host_band_gap_eV": 2.82, "stable_charges": null, "transition_levels": [{"charges": "+1/0", "above_valence_band_eV": null, "below_conduction_band_eV": null}, {"charges": "0/-1", "above_valence_band_eV": null, "below_conduction_band_eV": null}], "formation_energy_with_fermi_level_at_valence_band_top_eV": {"+1": -0.73, "0": null, "-1": 3.58}, "formation_energy_with_fermi_level_in_mid_gap_eV": null, "growth_for_these_energies": {"favours_the_defect": "most", "chemical_potentials_from_elements_at_0_K_eV": {"F": -3.74, "S": -1.62}, "in_equilibrium_with": ["the phases into which the crystal would decompose, in its place", "elemental Cd", "solid CdS from the Materials Project", "solid CdF₂ from the Materials Project"]}, "unpaired_electrons": {"+1": 0, "0": 1, "-1": 0}}, "ground_state": {"method": "r²SCAN", "program": "our DFT code", "energy_above_hull_meV_per_atom": 10, "magnetic_order": "none"}, "notes_on_the_results": {"notes": ["Charges from +1 to −1 were calculated, in a supercell of 48 atoms whose images lie 10.3 Å apart. There, at one mean-value k-point, away from Γ, VASP relaxed 15 defect structures with PBEsol, and then, with r²SCAN, the best at each charge that the defect held. A relaxation stops, often at its first step in the second functional, once it is predicted to gain under 4 meV more in the first or 8 meV in the second, and that gain is counted. One that runs out of steps may have up to 50 meV left. The size correction (after Kumagai and Oba) uses a static permittivity of 8.8 to 8.9 by axis. Of three sites it is on the one that is lowest at a charge of +1, by 0.19 and 0.22 eV in PBEsol. Its other charges were started only there, and on another site its levels may differ.", "Aligned by the mean electrostatic potential, HSE06's valence-band top lies 0.44 eV below r²SCAN's, and its conduction-band bottom 0.19 eV above r²SCAN's, whose gap is 2.19 eV with the supercell's settings. Unless it is said below, a deep level stays put while those edges move, so its depth changes by that edge's shift.", "At a charge of +1, it has 1 Zn at 2.10 Å and 2 Cd at 2.39 Å, where S had 2 Zn at 2.33 Å and 2 Cd at 2.53 Å (of which 1 Zn is now 3.28 Å away), and lies 0.5 Å off the site. At a charge of −1, it has 2 Zn at 2.00 Å, where S had 2 Zn at 2.33 Å and 2 Cd at 2.53 Å (of which 2 Cd are now 2.79 to 3.09 Å away), and lies 1.2 Å off the site. At a charge of 0 the defect has the localised electron. It is shared by two Cd, which close from 3.89 to 3.14 Å and hold 24% and 17% of its orbital.", "These energies put the crystal 10 meV per atom above its competing phases of other formulas, which is within the functional's error, so it is taken as level with them, which narrows the chemical potentials' range or fixes them.", "The following capture's numbers are only for information, and aren't settled, since the energy of one of its two charges isn't. At a charge of 0 the defect can capture a hole from the valence-band top, which frees 2.10 eV. The atoms then move, by 8.7 amu^½ Å in mass-weighted distance, and give 1.07 eV to phonons, so the emission peaks at 1.03 eV. Of that relaxation, 0.14 eV is the correction for the cell's size, mostly for the ions' polarisation beyond it. The motion and its forces are only those within the cell. By the forces that set off that motion, the phonons' mean energy is 19 meV, and so the Huang–Rhys factor is 57. That makes the band 0.33 eV wide at half its height in the cold, and 0.56 eV at 300 K. The two states' parabolas cross 0.25 eV up, which is the classical barrier to capture without light. Any error in HSE06's gap passes into these energies.", "At a charge of 0 the electron is loosely trapped. In our tests such ones came out up to 1.1 eV deeper than in HSE06, so that charge's energy and levels aren't settled. That charge may be the lowest in mid-gap, so the energy there isn't settled.", "These numbers aren't settled, and are only for information. The charges that came out stable are +1, 0 and −1. With the Fermi level at the valence-band top, the formation energy came out at 1.36 eV at a charge of 0. A localised carrier's energy is from an orbital of the distorted cell without it, and moves with its band edge from r²SCAN to HSE06. Counted from the valence-band top, the runs put the level (+1/0) at 2.10 eV and the level (0/−1) at 2.22 eV. In mid-gap the formation energy came out at 0.67 eV.", "F₂ is taken as no richer than at 1000 K and 1 bar, and all else is at 0 K. With the Fermi level less than 0.73 eV above the valence-band top its energy is below zero, so it would form until it had pushed the Fermi level back.", "Only the nearest neighbours are listed, so longer bonds may be left out. HSE06 often makes so wide a gap too narrow, by a few tenths of an eV or, in the widest, by over 2 eV, so levels may lie further from one edge or both than is given, and one just inside the true gap may be missed. The edges' error also passes into the formation energies of charged states, and of those with a shallow or localised carrier."]}, "run_times": {"this_property": ["Our DFT code, r²SCAN single point (12 atoms, 36 k-points): 7 s on 4 vCPUs (AMD EPYC 9R45).", "Our DFT code, HSE06 single point (12 atoms, 36 k-points): 59 s on 16 vCPUs (AMD EPYC).", "Our DFT code, r²SCAN single point with band energies (12 atoms, 80 k-points, bands at 4 k-points): 21 s on 4 vCPUs (AMD EPYC).", "Our DFT code, r²SCAN DFPT Γ-point phonons, permittivity and Born charges with their ground state (12 atoms, 4×4×4 k-mesh, further k-points of its own for the field's response): 87 s on 16 vCPUs (AMD EPYC).", "pydefect, finite-size charge corrections, 21 runs: 2 to 4 s each on 4 vCPUs (AMD EPYC), summing to 51 s.", "Its runs, timed or not, include those on the perfect crystal, and any on an element, but not those behind its hull of competing phases."]}}